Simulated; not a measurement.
{"material": "amorphous Hf₀.₅Mg₀.₅O₁.₂₉N₀.₁₄ on GaN", "family": "amorphous insulators on GaN and silicon carbide", "design": {"channel": "GaN", "host": "Mg", "guest": "Hf", "share": 0.5, "nitrogen": 0.1}, "what": "one periodic stack of amorphous Hf₀.₅Mg₀.₅O₁.₂₉N₀.₁₄ and GaN(0001), with two interfaces", "formula": "Ga120Hf24Mg24H18N128O69", "method": "Quenched from the melt with the learned potential PET-MAD, and partly relaxed in r²SCAN with the channel's inner planes held. The barriers use this stack's line-up, HSE06 edges for the channel, and dielectric-dependent PBE0 edges for the vibrating glass. The channel is two mirrored halves, whose backs are capped with hydrogen and face each other across a gap.", "check_against_measurements": {"summary": "Barriers for holes were compared with 18 photoemission values from three groups, mostly of simple oxides on GaN. A change of insulator within one group's values was 0.63 eV off, against 1.03 eV for predicting no change, but among the metal oxides alone it was hardly better than predicting no change. Barriers for electrons failed the same check (1.6 eV off, no better than no change), and oxynitrides, the interface's own dipole and the other properties are unchecked.", "properties": {"barrier for holes": {"bar": "missed, with an error in a change of 0.63 eV, where 0.5 was allowed and predicting no change gives 1.03", "least_change_taken_as_resolved": "0.65 eV"}}, "failed": {"barrier for electrons": "an error in a change of 1.63 eV, against a bar of 0.50 and 1.60 for predicting no change"}}, "known_limit": "Against 12 measured cases on GaN and SiC, ten of this method's conduction edges were within about 0.8 eV, as often high as low. MgO's was about 3 eV too low, and that of an oxide of Al and Ti 1.5 eV too high. So a change in the barrier for electrons between insulators was no better than predicting none.", "caveats": ["By our own rule, a cell is partly crystallised if its cations' strongest Bragg peak is over half a perfect crystal's. Glassy ones have 0.15 to 0.4 of it, and some lie between.", "The hybrid's gaps of these glasses can miss those of real films by about 2 eV either way. Silica's is 9.9 eV against a measured 8.9 (Afanas'ev and Stesmans, 2000), and MgO's barriers on GaN are 2.3 eV for holes and 0.1 for electrons, against a measured 1.2 and 2.8 (Supardan and colleagues, 2019)."], "why_null": "On GaN, this method put the conduction edge about 3 eV too low for MgO, and 1.5 eV too high for an oxide of Al and Ti, so it gives no barrier for electrons for insulators like those.", "against_photoemission": "This very pair wasn't compared. In the check's HfO₂ on GaN, the barrier for holes is 0.31 eV above the median of 2 series of measurements (whose values span 1.3 eV). In the check's MgO on GaN, the insulator's conduction edge over the channel's valence edge is 2.91 eV below one group's measured value, and the barrier for holes is 1.12 eV above one group's measured value. Nitrogen moves the valence edge, and this design may miss by another amount.", "quench_ps": 13.8, "partly_crystallised": false, "strongest_bragg_peak_of_the_cations": 0.375, "barriers_ev": {"electrons": null, "holes": 0.381}, "r2scan_gap_at_one_k_point_ev": 2.149, "largest_force_left_ev_angstrom": 0.09, "structure_from_learned_potential": {"lattice_angstrom": [[9.567, 5.524, 0.0], [-9.567, 5.524, 0.0], [0.0, 0.0, 46.474]], "sites_fractional": [["Ga", 0.0073, 0.5051, 0.6007], ["Ga", 0.1675, 0.8329, 0.6037], ["Ga", 0.0003, 0.0007, 0.6046], ["Ga", 0.1691, 0.3359, 0.6044], ["Ga", 0.3346, 0.6653, 0.6036], ["Ga", 0.3329, 0.1688, 0.6036], ["Ga", 0.5003, 0.5011, 0.6055], ["Ga", 0.6699, 0.8361, 0.6033], ["Ga", 0.4966, 0.997, 0.6026], ["Ga", 0.6682, 0.3338, 0.5957], ["Ga", 0.8345, 0.669, 0.6041], ["Ga", 0.8413, 0.1704, 0.6066], ["N", 0.1736, 0.6723, 0.5887], ["N", 0.332, 0.0016, 0.5896], ["N", 0.1669, 0.168, 0.5904], ["N", 0.337, 0.5002, 0.5897], ["N", 0.5021, 0.8333, 0.5895], ["N", 0.5015, 0.3358, 0.5898], ["N", 0.6675, 0.6664, 0.5908], ["N", 0.8342, 0.0035, 0.5901], ["N", 0.6696, 0.1659, 0.5914], ["N", 0.8351, 0.5025, 0.5894], ["N", 0.0005, 0.833, 0.5903], ["N", 0.0013, 0.3345, 0.5897], ["Ga", 0.1689, 0.6685, 0.5472], ["Ga", 0.3325, 0.9999, 0.5478], ["Ga", 0.166, 0.1668, 0.5483], ["Ga", 0.3336, 0.5, 0.548], ["Ga", 0.5001, 0.8324, 0.5477], ["Ga", 0.4979, 0.3338, 0.5471], ["Ga", 0.6664, 0.6665, 0.5483], ["Ga", 0.8336, 0.0005, 0.5482], ["Ga", 0.6677, 0.1643, 0.5475], ["Ga", 0.8353, 0.5025, 0.5467], ["Ga", 0.0004, 0.8339, 0.5481], ["Ga", 0.0002, 0.3324, 0.5479], ["N", 0.0, 0.5, 0.5341], ["N", 0.1667, 0.8333, 0.5341], ["N", 0.0, 0.0, 0.5341], ["N", 0.1667, 0.3333, 0.5341], ["N", 0.3333, 0.6667, 0.5341], ["N", 0.3333, 0.1667, 0.5341], ["N", 0.5, 0.5, 0.5341], ["N", 0.6667, 0.8333, 0.5341], ["N", 0.5, 0.0, 0.5341], ["N", 0.6667, 0.3333, 0.5341], ["N", 0.8333, 0.6667, 0.5341], ["N", 0.8333, 0.1667, 0.5341], ["Ga", 0.0, 0.5, 0.492], ["Ga", 0.1667, 0.8333, 0.492], ["Ga", 0.0, 0.0, 0.492], ["Ga", 0.1667, 0.3333, 0.492], ["Ga", 0.3333, 0.6667, 0.492], ["Ga", 0.3333, 0.1667, 0.492], ["Ga", 0.5, 0.5, 0.492], ["Ga", 0.6667, 0.8333, 0.492], ["Ga", 0.5, 0.0, 0.492], ["Ga", 0.6667, 0.3333, 0.492], ["Ga", 0.8333, 0.6667, 0.492], ["Ga", 0.8333, 0.1667, 0.492], ["N", 0.1667, 0.6667, 0.4782], ["N", 0.3333, 1.0, 0.4782], ["N", 0.1667, 0.1667, 0.4782], ["N", 0.3333, 0.5, 0.4782], ["N", 0.5, 0.8333, 0.4782], ["N", 0.5, 0.3333, 0.4782], ["N", 0.6667, 0.6667, 0.4782], ["N", 0.8333, 1.0, 0.4782], ["N", 0.6667, 0.1667, 0.4782], ["N", 0.8333, 0.5, 0.4782], ["N", 0.0, 0.8333, 0.4782], ["N", 1.0, 0.3333, 0.4782], ["Ga", 0.1667, 0.6667, 0.4361], ["Ga", 0.3333, 1.0, 0.4361], ["Ga", 0.1667, 0.1667, 0.4361], ["Ga", 0.3333, 0.5, 0.4361], ["Ga", 0.5, 0.8333, 0.4361], ["Ga", 0.5, 0.3333, 0.4361], ["Ga", 0.6667, 0.6667, 0.4361], ["Ga", 0.8333, 1.0, 0.4361], ["Ga", 0.6667, 0.1667, 0.4361], ["Ga", 0.8333, 0.5, 0.4361], ["Ga", 0.0, 0.8333, 0.4361], ["Ga", 1.0, 0.3333, 0.4361], ["N", 0.0, 0.5, 0.4223], ["N", 0.1667, 0.8333, 0.4223], ["N", 0.0, 0.0, 0.4223], ["N", 0.1667, 0.3333, 0.4223], ["N", 0.3333, 0.6667, 0.4223], ["N", 0.3333, 0.1667, 0.4223], ["N", 0.5, 0.5, 0.4223], ["N", 0.6667, 0.8333, 0.4223], ["N", 0.5, 0.0, 0.4223], ["N", 0.6667, 0.3333, 0.4223], ["N", 0.8333, 0.6667, 0.4223], ["N", 0.8333, 0.1667, 0.4223], ["Ga", 0.0, 0.5, 0.3802], ["Ga", 0.1667, 0.8333, 0.3802], ["Ga", 0.0, 0.0, 0.3802], ["Ga", 0.1667, 0.3333, 0.3802], ["Ga", 0.3333, 0.6667, 0.3802], ["Ga", 0.3333, 0.1667, 0.3802], ["Ga", 0.5, 0.5, 0.3802], ["Ga", 0.6667, 0.8333, 0.3802], ["Ga", 0.5, 0.0, 0.3802], ["Ga", 0.6667, 0.3333, 0.3802], ["Ga", 0.8333, 0.6667, 0.3802], ["Ga", 0.8333, 0.1667, 0.3802], ["N", 0.1667, 0.6667, 0.3664], ["N", 0.3333, 1.0, 0.3664], ["N", 0.1667, 0.1667, 0.3664], ["N", 0.3333, 0.5, 0.3664], ["N", 0.5, 0.8333, 0.3664], ["N", 0.5, 0.3333, 0.3664], ["N", 0.6667, 0.6667, 0.3664], ["N", 0.8333, 1.0, 0.3664], ["N", 0.6667, 0.1667, 0.3664], ["N", 0.8333, 0.5, 0.3664], ["N", 0.0, 0.8333, 0.3664], ["N", 1.0, 0.3333, 0.3664], ["H", 0.3333, 1.0, 0.3445], ["H", 0.1667, 0.1667, 0.3445], ["H", 0.3333, 0.5, 0.3445], ["H", 0.5, 0.8333, 0.3445], ["H", 0.6667, 0.6667, 0.3445], ["H", 0.6667, 0.1667, 0.3445], ["H", 0.8333, 0.5, 0.3445], ["H", 0.0, 0.8333, 0.3445], ["H", 1.0, 0.3333, 0.3445], ["Ga", 0.9968, 0.4987, 0.9975], ["Ga", 0.1665, 0.8339, 0.001], ["Ga", 0.0006, 0.0001, 0.0003], ["Ga", 0.1655, 0.3327, 0.9996], ["Ga", 0.3288, 0.6628, 0.9999], ["Ga", 0.3339, 0.1674, 0.9996], ["Ga", 0.5028, 0.4971, 0.0015], ["Ga", 0.6641, 0.8309, 0.0017], ["Ga", 0.5001, 0.9997, 0.0001], ["Ga", 0.6671, 0.3322, 0.9996], ["Ga", 0.8324, 0.6646, 0.0014], ["Ga", 0.8325, 0.1663, 0.0008], ["N", 0.1634, 0.6651, 0.0133], ["N", 0.3336, 0.0009, 0.0135], ["N", 0.1675, 0.1674, 0.0135], ["N", 0.3333, 0.498, 0.0135], ["N", 0.4957, 0.8308, 0.0138], ["N", 0.5002, 0.3295, 0.0143], ["N", 0.6661, 0.666, 0.0144], ["N", 0.8331, 0.9993, 0.0141], ["N", 0.666, 0.1653, 0.0138], ["N", 0.8324, 0.4972, 0.0136], ["N", 0.0007, 0.8342, 0.0145], ["N", 0.9998, 0.3336, 0.0131], ["Ga", 0.1658, 0.6659, 0.0555], ["Ga", 0.3336, 0.0004, 0.0558], ["Ga", 0.1672, 0.1671, 0.0557], ["Ga", 0.3332, 0.4997, 0.0557], ["Ga", 0.4991, 0.8329, 0.0559], ["Ga", 0.5002, 0.3324, 0.056], ["Ga", 0.6668, 0.6665, 0.0563], ["Ga", 0.8337, 0.0003, 0.0561], ["Ga", 0.6666, 0.1667, 0.0559], ["Ga", 0.8336, 0.4992, 0.0556], ["Ga", 0.0003, 0.8337, 0.0562], ["Ga", 0.0004, 0.334, 0.0555], ["N", 0.0, 0.5, 0.0697], ["N", 0.1667, 0.8333, 0.0697], ["N", 0.0, 0.0, 0.0697], ["N", 0.1667, 0.3333, 0.0697], ["N", 0.3333, 0.6667, 0.0697], ["N", 0.3333, 0.1667, 0.0697], ["N", 0.5, 0.5, 0.0697], ["N", 0.6667, 0.8333, 0.0697], ["N", 0.5, 0.0, 0.0697], ["N", 0.6667, 0.3333, 0.0697], ["N", 0.8333, 0.6667, 0.0697], ["N", 0.8333, 0.1667, 0.0697], ["Ga", 0.0, 0.5, 0.1118], ["Ga", 0.1667, 0.8333, 0.1118], ["Ga", 0.0, 0.0, 0.1118], ["Ga", 0.1667, 0.3333, 0.1118], ["Ga", 0.3333, 0.6667, 0.1118], ["Ga", 0.3333, 0.1667, 0.1118], ["Ga", 0.5, 0.5, 0.1118], ["Ga", 0.6667, 0.8333, 0.1118], ["Ga", 0.5, 0.0, 0.1118], ["Ga", 0.6667, 0.3333, 0.1118], ["Ga", 0.8333, 0.6667, 0.1118], ["Ga", 0.8333, 0.1667, 0.1118], ["N", 0.1667, 0.6667, 0.1255], ["N", 0.3333, 1.0, 0.1255], ["N", 0.1667, 0.1667, 0.1255], ["N", 0.3333, 0.5, 0.1255], ["N", 0.5, 0.8333, 0.1255], ["N", 0.5, 0.3333, 0.1255], ["N", 0.6667, 0.6667, 0.1255], ["N", 0.8333, 1.0, 0.1255], ["N", 0.6667, 0.1667, 0.1255], ["N", 0.8333, 0.5, 0.1255], ["N", 0.0, 0.8333, 0.1255], ["N", 1.0, 0.3333, 0.1255], ["Ga", 0.1667, 0.6667, 0.1677], ["Ga", 0.3333, 1.0, 0.1677], ["Ga", 0.1667, 0.1667, 0.1677], ["Ga", 0.3333, 0.5, 0.1677], ["Ga", 0.5, 0.8333, 0.1677], ["Ga", 0.5, 0.3333, 0.1677], ["Ga", 0.6667, 0.6667, 0.1677], ["Ga", 0.8333, 1.0, 0.1677], ["Ga", 0.6667, 0.1667, 0.1677], ["Ga", 0.8333, 0.5, 0.1677], ["Ga", 0.0, 0.8333, 0.1677], ["Ga", 1.0, 0.3333, 0.1677], ["N", 0.0, 0.5, 0.1814], ["N", 0.1667, 0.8333, 0.1814], ["N", 0.0, 0.0, 0.1814], ["N", 0.1667, 0.3333, 0.1814], ["N", 0.3333, 0.6667, 0.1814], ["N", 0.3333, 0.1667, 0.1814], ["N", 0.5, 0.5, 0.1814], ["N", 0.6667, 0.8333, 0.1814], ["N", 0.5, 0.0, 0.1814], ["N", 0.6667, 0.3333, 0.1814], ["N", 0.8333, 0.6667, 0.1814], ["N", 0.8333, 0.1667, 0.1814], ["Ga", 0.0, 0.5, 0.2235], ["Ga", 0.1667, 0.8333, 0.2235], ["Ga", 0.0, 0.0, 0.2235], ["Ga", 0.1667, 0.3333, 0.2235], ["Ga", 0.3333, 0.6667, 0.2235], ["Ga", 0.3333, 0.1667, 0.2235], ["Ga", 0.5, 0.5, 0.2235], ["Ga", 0.6667, 0.8333, 0.2235], ["Ga", 0.5, 0.0, 0.2235], ["Ga", 0.6667, 0.3333, 0.2235], ["Ga", 0.8333, 0.6667, 0.2235], ["Ga", 0.8333, 0.1667, 0.2235], ["N", 0.1667, 0.6667, 0.2373], ["N", 0.3333, 1.0, 0.2373], ["N", 0.1667, 0.1667, 0.2373], ["N", 0.3333, 0.5, 0.2373], ["N", 0.5, 0.8333, 0.2373], ["N", 0.5, 0.3333, 0.2373], ["N", 0.6667, 0.6667, 0.2373], ["N", 0.8333, 1.0, 0.2373], ["N", 0.6667, 0.1667, 0.2373], ["N", 0.8333, 0.5, 0.2373], ["N", 0.0, 0.8333, 0.2373], ["N", 1.0, 0.3333, 0.2373], ["H", 0.3333, 1.0, 0.2593], ["H", 0.1667, 0.1667, 0.2593], ["H", 0.3333, 0.5, 0.2593], ["H", 0.5, 0.8333, 0.2593], ["H", 0.6667, 0.6667, 0.2593], ["H", 0.6667, 0.1667, 0.2593], ["H", 0.8333, 0.5, 0.2593], ["H", 0.0, 0.8333, 0.2593], ["H", 1.0, 0.3333, 0.2593], ["O", 0.6548, 0.4966, 0.6959], ["N", 0.0028, 0.0075, 0.9592], ["O", 0.7017, 0.2605, 0.7279], ["N", 0.5042, 0.6726, 0.6908], ["Mg", 0.2647, 0.3325, 0.7863], ["O", 0.0933, 0.5114, 0.9014], ["Mg", 0.0079, 0.3755, 0.6626], ["Hf", 0.8675, 0.0224, 0.6711], ["O", 0.6741, 0.9604, 0.8103], ["O", 0.6711, 0.5051, 0.9067], ["O", 0.4983, 0.1673, 0.9144], ["O", 0.4645, 0.9656, 0.6413], ["O", 0.8475, 0.6771, 0.9626], ["O", 0.1111, 0.1424, 0.8], ["Mg", 0.7717, 0.3992, 0.7804], ["O", 0.3827, 0.8442, 0.8483], ["Hf", 0.3268, 0.0089, 0.6655], ["Mg", 0.8498, 0.1513, 0.8875], ["O", 0.2177, 0.4149, 0.7531], ["O", 0.9782, 0.9905, 0.643], ["O", 0.3416, 0.3439, 0.9152], ["O", 0.6964, 0.4954, 0.754], ["O", 0.8517, 0.8178, 0.8076], ["Hf", 0.4159, 0.6858, 0.8327], ["Mg", 0.3584, 0.5029, 0.9443], ["O", 0.5786, 0.7694, 0.861], ["O", 0.8264, 0.8358, 0.9149], ["Mg", 0.7556, 0.6758, 0.7737], ["Hf", 0.0047, 0.9238, 0.7164], ["Mg", 0.3542, 0.1234, 0.7659], ["O", 0.5591, 0.6566, 0.7514], ["O", 0.4075, 0.0432, 0.7999], ["O", 0.6676, 0.9911, 0.6885], ["Hf", 0.4964, 0.8244, 0.6667], ["O", 0.1763, 0.362, 0.6429], ["O", 0.6542, 0.3201, 0.9597], ["Mg", 0.5186, 0.4621, 0.7339], ["O", 0.827, 0.2977, 0.9083], ["O", 0.3523, 0.66, 0.6431], ["Hf", 0.0815, 0.4992, 0.849], ["Mg", 0.2961, 0.3731, 0.8764], ["O", 0.8284, 0.1649, 0.9602], ["N", 0.2311, 0.6722, 0.7448], ["O", 0.9107, 0.4702, 0.6865], ["O", 0.4982, 0.999, 0.9599], ["O", 0.3758, 0.5331, 0.8023], ["O", 0.3321, 0.1696, 0.9585], ["O", 0.622, 0.9612, 0.7453], ["Hf", 0.9152, 0.6937, 0.8356], ["O", 0.1991, 0.9785, 0.698], ["O", 0.6602, 0.8485, 0.962], ["O", 0.0225, 0.7321, 0.7091], ["O", 0.3529, 0.1744, 0.6427], ["Mg", 0.4827, 0.3266, 0.6728], ["O", 0.0143, 0.6994, 0.9129], ["Hf", 0.9844, 0.8217, 0.9392], ["Mg", 0.0581, 0.6267, 0.7771], ["Mg", 0.8125, 0.16, 0.8198], ["Mg", 0.0989, 0.4732, 0.7313], ["N", 0.3524, 0.8336, 0.9117], ["O", 0.5053, 0.4919, 0.6456], ["Mg", 0.1572, 0.6668, 0.9397], ["Mg", 0.0562, 0.1763, 0.8376], ["O", 0.1524, 0.6354, 0.816], ["O", 0.1699, 0.8423, 0.9599], ["O", 0.8639, 0.0688, 0.8521], ["Hf", 0.7972, 0.4591, 0.7206], ["O", 0.8749, 0.5914, 0.7982], ["Mg", 0.2172, 0.2474, 0.728], ["O", 0.361, 0.3622, 0.6987], ["O", 0.4972, 0.1627, 0.6865], ["N", 0.1073, 0.8808, 0.8342], ["N", 0.2818, 0.5333, 0.8593], ["O", 0.3224, 0.6529, 0.9598], ["O", 0.005, 0.4978, 0.9581], ["O", 0.5025, 0.4781, 0.9621], ["O", 0.0245, 0.5333, 0.6391], ["O", 0.1515, 0.8384, 0.7754], ["O", 0.1588, 0.8287, 0.6444], ["Hf", 0.5678, 0.0065, 0.7833], ["O", 0.1979, 0.1917, 0.8625], ["Hf", 0.3691, 0.6222, 0.7642], ["Mg", 0.3028, 0.6411, 0.8956], ["O", 0.1524, 0.4555, 0.6932], ["Hf", 0.2665, 0.86, 0.8161], ["Hf", 0.574, 0.0734, 0.7139], ["O", 0.3838, 0.3052, 0.7586], ["Hf", 0.8906, 0.5022, 0.901], ["N", 0.9172, 0.5335, 0.8593], ["Hf", 0.525, 0.3494, 0.9342], ["Hf", 0.9936, 0.6577, 0.6657], ["Hf", 0.8218, 0.9947, 0.9401], ["Hf", 0.662, 0.6818, 0.8951], ["O", 0.1526, 0.0504, 0.749], ["O", 0.0167, 0.1077, 0.7025], ["O", 0.8327, 0.6553, 0.6448], ["O", 0.7742, 0.7105, 0.8594], ["Mg", 0.654, 0.8217, 0.7243], ["O", 0.4159, 0.0138, 0.7441], ["O", 0.6827, 0.0031, 0.9094], ["Mg", 0.6692, 0.1705, 0.9364], ["O", 0.8672, 0.184, 0.6462], ["Mg", 0.4878, 0.8174, 0.942], ["Mg", 0.5164, 0.9069, 0.8821], ["Mg", 0.1667, 0.0102, 0.8696], ["Hf", 0.6706, 0.6634, 0.6724], ["Hf", 0.1637, 0.17, 0.9341], ["O", 0.9935, 0.1663, 0.9149], ["O", 0.8984, 0.8462, 0.7537], ["Hf", 0.3199, 0.4872, 0.6728], ["O", 0.173, 0.0049, 0.9123], ["N", 0.8121, 0.8337, 0.695], ["Mg", 0.757, 0.8771, 0.8367], ["O", 0.3775, 0.8775, 0.6945], ["O", 0.4088, 0.7881, 0.793], ["O", 0.4772, 0.6466, 0.9131], ["O", 0.7082, 0.2097, 0.7931], ["O", 0.6688, 0.8324, 0.6437], ["Hf", 0.3438, 0.9893, 0.9321], ["Mg", 0.9945, 0.3367, 0.9377], ["Hf", 0.2368, 0.8403, 0.7294], ["O", 0.1694, 0.335, 0.9585], ["O", 0.9989, 0.3199, 0.8302], ["O", 0.9372, 0.4717, 0.7515], ["Hf", 0.0409, 0.945, 0.7868]]}, "structure_after_r2scan": {"lattice_angstrom": [[9.567, 5.524, 0.0], [-9.567, 5.524, 0.0], [0.0, 0.0, 46.474]], "sites_fractional": [["Ga", 0.0074, 0.5035, 0.6011], ["Ga", 0.1676, 0.8314, 0.6041], ["Ga", 0.0003, 0.9992, 0.6047], ["Ga", 0.1693, 0.3342, 0.6045], ["Ga", 0.3347, 0.6634, 0.6039], ["Ga", 0.3331, 0.1669, 0.6039], ["Ga", 0.5, 0.4992, 0.6054], ["Ga", 0.6698, 0.8343, 0.6035], ["Ga", 0.4965, 0.9949, 0.6029], ["Ga", 0.6682, 0.3325, 0.5964], ["Ga", 0.8349, 0.6672, 0.6043], ["Ga", 0.8411, 0.1687, 0.6067], ["N", 0.1738, 0.6709, 0.5889], ["N", 0.332, 0.9998, 0.5897], ["N", 0.1672, 0.1664, 0.5904], ["N", 0.337, 0.4989, 0.5896], ["N", 0.5021, 0.8314, 0.5896], ["N", 0.5014, 0.3341, 0.5898], ["N", 0.6679, 0.665, 0.5908], ["N", 0.8342, 0.0019, 0.5901], ["N", 0.6693, 0.1644, 0.5914], ["N", 0.8353, 0.501, 0.5895], ["N", 0.0008, 0.8315, 0.5903], ["N", 0.0013, 0.333, 0.5897], ["Ga", 0.169, 0.6685, 0.5475], ["Ga", 0.3324, 0.9996, 0.548], ["Ga", 0.1661, 0.1667, 0.5485], ["Ga", 0.3336, 0.4999, 0.5482], ["Ga", 0.5001, 0.8322, 0.548], ["Ga", 0.498, 0.3337, 0.5473], ["Ga", 0.6665, 0.6664, 0.5485], ["Ga", 0.8336, 0.0005, 0.5484], ["Ga", 0.6676, 0.1641, 0.5478], ["Ga", 0.8352, 0.5023, 0.547], ["Ga", 0.0005, 0.8338, 0.5483], ["Ga", 0.0003, 0.3323, 0.5481], ["N", 0.0, 0.5, 0.5341], ["N", 0.1667, 0.8333, 0.5341], ["N", 0.0, 0.0, 0.5341], ["N", 0.1667, 0.3333, 0.5341], ["N", 0.3333, 0.6667, 0.5341], ["N", 0.3333, 0.1667, 0.5341], ["N", 0.5, 0.5, 0.5341], ["N", 0.6667, 0.8333, 0.5341], ["N", 0.5, 0.0, 0.5341], ["N", 0.6667, 0.3333, 0.5341], ["N", 0.8333, 0.6667, 0.5341], ["N", 0.8333, 0.1667, 0.5341], ["Ga", 0.0, 0.5, 0.492], ["Ga", 0.1667, 0.8333, 0.492], ["Ga", 0.0, 0.0, 0.492], ["Ga", 0.1667, 0.3333, 0.492], ["Ga", 0.3333, 0.6667, 0.492], ["Ga", 0.3333, 0.1667, 0.492], ["Ga", 0.5, 0.5, 0.492], ["Ga", 0.6667, 0.8333, 0.492], ["Ga", 0.5, 0.0, 0.492], ["Ga", 0.6667, 0.3333, 0.492], ["Ga", 0.8333, 0.6667, 0.492], ["Ga", 0.8333, 0.1667, 0.492], ["N", 0.1667, 0.6667, 0.4782], ["N", 0.3333, 1.0, 0.4782], ["N", 0.1667, 0.1667, 0.4782], ["N", 0.3333, 0.5, 0.4782], ["N", 0.5, 0.8333, 0.4782], ["N", 0.5, 0.3333, 0.4782], ["N", 0.6667, 0.6667, 0.4782], ["N", 0.8333, 1.0, 0.4782], ["N", 0.6667, 0.1667, 0.4782], ["N", 0.8333, 0.5, 0.4782], ["N", 0.0, 0.8333, 0.4782], ["N", 1.0, 0.3333, 0.4782], ["Ga", 0.1667, 0.6667, 0.4361], ["Ga", 0.3333, 1.0, 0.4361], ["Ga", 0.1667, 0.1667, 0.4361], ["Ga", 0.3333, 0.5, 0.4361], ["Ga", 0.5, 0.8333, 0.4361], ["Ga", 0.5, 0.3333, 0.4361], ["Ga", 0.6667, 0.6667, 0.4361], ["Ga", 0.8333, 1.0, 0.4361], ["Ga", 0.6667, 0.1667, 0.4361], ["Ga", 0.8333, 0.5, 0.4361], ["Ga", 0.0, 0.8333, 0.4361], ["Ga", 1.0, 0.3333, 0.4361], ["N", 0.0, 0.5, 0.4223], ["N", 0.1667, 0.8333, 0.4223], ["N", 0.0, 0.0, 0.4223], ["N", 0.1667, 0.3333, 0.4223], ["N", 0.3333, 0.6667, 0.4223], ["N", 0.3333, 0.1667, 0.4223], ["N", 0.5, 0.5, 0.4223], ["N", 0.6667, 0.8333, 0.4223], ["N", 0.5, 0.0, 0.4223], ["N", 0.6667, 0.3333, 0.4223], ["N", 0.8333, 0.6667, 0.4223], ["N", 0.8333, 0.1667, 0.4223], ["Ga", 0.0, 0.5, 0.3802], ["Ga", 0.1667, 0.8333, 0.3802], ["Ga", 0.0, 0.0, 0.3802], ["Ga", 0.1667, 0.3333, 0.3802], ["Ga", 0.3333, 0.6667, 0.3802], ["Ga", 0.3333, 0.1667, 0.3802], ["Ga", 0.5, 0.5, 0.3802], ["Ga", 0.6667, 0.8333, 0.3802], ["Ga", 0.5, 0.0, 0.3802], ["Ga", 0.6667, 0.3333, 0.3802], ["Ga", 0.8333, 0.6667, 0.3802], ["Ga", 0.8333, 0.1667, 0.3802], ["N", 0.1667, 0.6667, 0.3664], ["N", 0.3333, 1.0, 0.3664], ["N", 0.1667, 0.1667, 0.3664], ["N", 0.3333, 0.5, 0.3664], ["N", 0.5, 0.8333, 0.3664], ["N", 0.5, 0.3333, 0.3664], ["N", 0.6667, 0.6667, 0.3664], ["N", 0.8333, 1.0, 0.3664], ["N", 0.6667, 0.1667, 0.3664], ["N", 0.8333, 0.5, 0.3664], ["N", 0.0, 0.8333, 0.3664], ["N", 1.0, 0.3333, 0.3664], ["H", 0.3333, 1.0, 0.3445], ["H", 0.1667, 0.1667, 0.3445], ["H", 0.3333, 0.5, 0.3445], ["H", 0.5, 0.8333, 0.3445], ["H", 0.6667, 0.6667, 0.3445], ["H", 0.6667, 0.1667, 0.3445], ["H", 0.8333, 0.5, 0.3445], ["H", 0.0, 0.8333, 0.3445], ["H", 1.0, 0.3333, 0.3445], ["Ga", 0.9961, 0.5, 0.9979], ["Ga", 0.165, 0.8353, 0.0008], ["Ga", 0.9989, 0.0015, 0.9999], ["Ga", 0.1642, 0.3337, 0.9993], ["Ga", 0.3274, 0.6641, 1.0], ["Ga", 0.3322, 0.1689, 0.9993], ["Ga", 0.5013, 0.4983, 0.0013], ["Ga", 0.6628, 0.8329, 0.0016], ["Ga", 0.4983, 0.001, 0.0], ["Ga", 0.6653, 0.3335, 0.9995], ["Ga", 0.8314, 0.6665, 0.0015], ["Ga", 0.831, 0.1677, 0.0007], ["N", 0.1625, 0.6668, 0.0134], ["N", 0.3321, 0.0024, 0.0134], ["N", 0.1664, 0.1688, 0.0135], ["N", 0.3319, 0.4992, 0.0134], ["N", 0.4945, 0.8323, 0.0139], ["N", 0.4987, 0.3307, 0.0143], ["N", 0.6646, 0.6673, 0.0144], ["N", 0.8318, 0.0009, 0.0141], ["N", 0.6646, 0.1667, 0.0138], ["N", 0.8311, 0.4984, 0.0137], ["N", 0.9999, 0.8359, 0.0145], ["N", 0.9989, 0.3345, 0.0132], ["Ga", 0.1657, 0.6663, 0.0555], ["Ga", 0.3333, 0.0006, 0.0556], ["Ga", 0.1669, 0.1672, 0.0555], ["Ga", 0.3329, 0.4997, 0.0556], ["Ga", 0.4989, 0.8332, 0.0558], ["Ga", 0.5, 0.3325, 0.0559], ["Ga", 0.6665, 0.6668, 0.0562], ["Ga", 0.8337, 0.0004, 0.0559], ["Ga", 0.6664, 0.1668, 0.0557], ["Ga", 0.8334, 0.4993, 0.0555], ["Ga", 0.0003, 0.8341, 0.056], ["Ga", 0.0002, 0.334, 0.0554], ["N", 0.0, 0.5, 0.0697], ["N", 0.1667, 0.8333, 0.0697], ["N", 0.0, 0.0, 0.0697], ["N", 0.1667, 0.3333, 0.0697], ["N", 0.3333, 0.6667, 0.0697], ["N", 0.3333, 0.1667, 0.0697], ["N", 0.5, 0.5, 0.0697], ["N", 0.6667, 0.8333, 0.0697], ["N", 0.5, 0.0, 0.0697], ["N", 0.6667, 0.3333, 0.0697], ["N", 0.8333, 0.6667, 0.0697], ["N", 0.8333, 0.1667, 0.0697], ["Ga", 0.0, 0.5, 0.1118], ["Ga", 0.1667, 0.8333, 0.1118], ["Ga", 0.0, 0.0, 0.1118], ["Ga", 0.1667, 0.3333, 0.1118], ["Ga", 0.3333, 0.6667, 0.1118], ["Ga", 0.3333, 0.1667, 0.1118], ["Ga", 0.5, 0.5, 0.1118], ["Ga", 0.6667, 0.8333, 0.1118], ["Ga", 0.5, 0.0, 0.1118], ["Ga", 0.6667, 0.3333, 0.1118], ["Ga", 0.8333, 0.6667, 0.1118], ["Ga", 0.8333, 0.1667, 0.1118], ["N", 0.1667, 0.6667, 0.1255], ["N", 0.3333, 1.0, 0.1255], ["N", 0.1667, 0.1667, 0.1255], ["N", 0.3333, 0.5, 0.1255], ["N", 0.5, 0.8333, 0.1255], ["N", 0.5, 0.3333, 0.1255], ["N", 0.6667, 0.6667, 0.1255], ["N", 0.8333, 1.0, 0.1255], ["N", 0.6667, 0.1667, 0.1255], ["N", 0.8333, 0.5, 0.1255], ["N", 0.0, 0.8333, 0.1255], ["N", 1.0, 0.3333, 0.1255], ["Ga", 0.1667, 0.6667, 0.1677], ["Ga", 0.3333, 1.0, 0.1677], ["Ga", 0.1667, 0.1667, 0.1677], ["Ga", 0.3333, 0.5, 0.1677], ["Ga", 0.5, 0.8333, 0.1677], ["Ga", 0.5, 0.3333, 0.1677], ["Ga", 0.6667, 0.6667, 0.1677], ["Ga", 0.8333, 1.0, 0.1677], ["Ga", 0.6667, 0.1667, 0.1677], ["Ga", 0.8333, 0.5, 0.1677], ["Ga", 0.0, 0.8333, 0.1677], ["Ga", 1.0, 0.3333, 0.1677], ["N", 0.0, 0.5, 0.1814], ["N", 0.1667, 0.8333, 0.1814], ["N", 0.0, 0.0, 0.1814], ["N", 0.1667, 0.3333, 0.1814], ["N", 0.3333, 0.6667, 0.1814], ["N", 0.3333, 0.1667, 0.1814], ["N", 0.5, 0.5, 0.1814], ["N", 0.6667, 0.8333, 0.1814], ["N", 0.5, 0.0, 0.1814], ["N", 0.6667, 0.3333, 0.1814], ["N", 0.8333, 0.6667, 0.1814], ["N", 0.8333, 0.1667, 0.1814], ["Ga", 0.0, 0.5, 0.2235], ["Ga", 0.1667, 0.8333, 0.2235], ["Ga", 0.0, 0.0, 0.2235], ["Ga", 0.1667, 0.3333, 0.2235], ["Ga", 0.3333, 0.6667, 0.2235], ["Ga", 0.3333, 0.1667, 0.2235], ["Ga", 0.5, 0.5, 0.2235], ["Ga", 0.6667, 0.8333, 0.2235], ["Ga", 0.5, 0.0, 0.2235], ["Ga", 0.6667, 0.3333, 0.2235], ["Ga", 0.8333, 0.6667, 0.2235], ["Ga", 0.8333, 0.1667, 0.2235], ["N", 0.1667, 0.6667, 0.2373], ["N", 0.3333, 1.0, 0.2373], ["N", 0.1667, 0.1667, 0.2373], ["N", 0.3333, 0.5, 0.2373], ["N", 0.5, 0.8333, 0.2373], ["N", 0.5, 0.3333, 0.2373], ["N", 0.6667, 0.6667, 0.2373], ["N", 0.8333, 1.0, 0.2373], ["N", 0.6667, 0.1667, 0.2373], ["N", 0.8333, 0.5, 0.2373], ["N", 0.0, 0.8333, 0.2373], ["N", 1.0, 0.3333, 0.2373], ["H", 0.3333, 1.0, 0.2593], ["H", 0.1667, 0.1667, 0.2593], ["H", 0.3333, 0.5, 0.2593], ["H", 0.5, 0.8333, 0.2593], ["H", 0.6667, 0.6667, 0.2593], ["H", 0.6667, 0.1667, 0.2593], ["H", 0.8333, 0.5, 0.2593], ["H", 0.0, 0.8333, 0.2593], ["H", 1.0, 0.3333, 0.2593], ["O", 0.6552, 0.4913, 0.6953], ["N", 0.9994, 0.01, 0.9589], ["O", 0.7046, 0.2505, 0.7281], ["N", 0.5042, 0.6686, 0.6908], ["Mg", 0.2588, 0.328, 0.7862], ["O", 0.0872, 0.5112, 0.901], ["Mg", 0.0097, 0.3722, 0.6627], ["Hf", 0.8654, 0.0178, 0.6711], ["O", 0.6621, 0.9524, 0.8115], ["O", 0.6685, 0.5047, 0.9067], ["O", 0.4931, 0.1676, 0.9144], ["O", 0.4647, 0.9623, 0.6413], ["O", 0.8449, 0.6814, 0.963], ["O", 0.0999, 0.1381, 0.8003], ["Mg", 0.7693, 0.3936, 0.7804], ["O", 0.3752, 0.8389, 0.8484], ["Hf", 0.3274, 0.0062, 0.6661], ["Mg", 0.8455, 0.1545, 0.8869], ["O", 0.2156, 0.413, 0.753], ["O", 0.9788, 0.9886, 0.643], ["O", 0.3389, 0.3461, 0.9149], ["O", 0.6921, 0.4858, 0.7535], ["O", 0.8436, 0.8128, 0.8072], ["Hf", 0.4122, 0.6836, 0.8324], ["Mg", 0.3554, 0.5041, 0.9441], ["O", 0.5728, 0.7645, 0.8616], ["O", 0.8202, 0.8356, 0.915], ["Mg", 0.751, 0.6685, 0.7729], ["Hf", 0.005, 0.9216, 0.7164], ["Mg", 0.3497, 0.1189, 0.766], ["O", 0.5578, 0.6495, 0.7516], ["O", 0.4028, 0.0391, 0.8004], ["O", 0.6674, 0.9859, 0.6886], ["Hf", 0.4959, 0.8204, 0.667], ["O", 0.1758, 0.3579, 0.6429], ["O", 0.6486, 0.32, 0.9599], ["Mg", 0.5154, 0.4555, 0.7339], ["O", 0.8204, 0.299, 0.9085], ["O", 0.3516, 0.6562, 0.6431], ["Hf", 0.0752, 0.4976, 0.8497], ["Mg", 0.2948, 0.3729, 0.8757], ["O", 0.8247, 0.1668, 0.9603], ["N", 0.2294, 0.6693, 0.7447], ["O", 0.9143, 0.4693, 0.6872], ["O", 0.4926, 0.9993, 0.96], ["O", 0.372, 0.5296, 0.8023], ["O", 0.3274, 0.1714, 0.9585], ["O", 0.6158, 0.9507, 0.7457], ["Hf", 0.9085, 0.6898, 0.835], ["O", 0.2026, 0.9826, 0.6985], ["O", 0.6578, 0.8533, 0.9622], ["O", 0.0281, 0.7339, 0.7085], ["O", 0.3545, 0.171, 0.6428], ["Mg", 0.4838, 0.3228, 0.6729], ["O", 0.0067, 0.6968, 0.9132], ["Hf", 0.9798, 0.8229, 0.9387], ["Mg", 0.0535, 0.6245, 0.7768], ["Mg", 0.8046, 0.1521, 0.8202], ["Mg", 0.0968, 0.4712, 0.731], ["N", 0.3472, 0.8331, 0.9116], ["O", 0.5045, 0.4876, 0.6453], ["Mg", 0.1505, 0.6664, 0.939], ["Mg", 0.0491, 0.1727, 0.8383], ["O", 0.1428, 0.6306, 0.8161], ["O", 0.1659, 0.843, 0.9599], ["O", 0.8565, 0.0615, 0.8526], ["Hf", 0.7924, 0.4476, 0.7205], ["O", 0.8686, 0.5871, 0.7977], ["Mg", 0.214, 0.2444, 0.7277], ["O", 0.3619, 0.3586, 0.6988], ["O", 0.4994, 0.1596, 0.6867], ["N", 0.1002, 0.8785, 0.8333], ["N", 0.2782, 0.5325, 0.8592], ["O", 0.3198, 0.6539, 0.96], ["O", 0.0044, 0.4989, 0.9588], ["O", 0.4987, 0.478, 0.9622], ["O", 0.024, 0.5297, 0.6394], ["O", 0.1487, 0.8366, 0.7751], ["O", 0.1587, 0.8258, 0.6446], ["Hf", 0.5606, 0.0005, 0.7833], ["O", 0.192, 0.1891, 0.863], ["Hf", 0.3677, 0.6186, 0.7641], ["Mg", 0.2985, 0.6411, 0.8953], ["O", 0.153, 0.4491, 0.6934], ["Hf", 0.2597, 0.855, 0.8159], ["Hf", 0.5724, 0.0657, 0.7141], ["O", 0.3802, 0.3011, 0.7591], ["Hf", 0.8787, 0.5017, 0.9005], ["N", 0.909, 0.5309, 0.8591], ["Hf", 0.5198, 0.3488, 0.934], ["Hf", 0.994, 0.6547, 0.666], ["Hf", 0.8177, 0.9973, 0.9396], ["Hf", 0.6579, 0.6819, 0.8949], ["O", 0.1482, 0.0493, 0.7496], ["O", 0.0128, 0.1038, 0.7023], ["O", 0.8329, 0.6505, 0.6448], ["O", 0.77, 0.7078, 0.8596], ["Mg", 0.6534, 0.8152, 0.7245], ["O", 0.4163, 0.0116, 0.7446], ["O", 0.6779, 0.0052, 0.9093], ["Mg", 0.6634, 0.17, 0.9363], ["O", 0.866, 0.1813, 0.6462], ["Mg", 0.4843, 0.8177, 0.9416], ["Mg", 0.5124, 0.9055, 0.8816], ["Mg", 0.16, 0.0066, 0.8691], ["Hf", 0.671, 0.6593, 0.6724], ["Hf", 0.1593, 0.1714, 0.9333], ["O", 0.9891, 0.1691, 0.9146], ["O", 0.8953, 0.8401, 0.7532], ["Hf", 0.3204, 0.4827, 0.6729], ["O", 0.1667, 0.0034, 0.9122], ["N", 0.8123, 0.8293, 0.6948], ["Mg", 0.7507, 0.871, 0.8368], ["O", 0.3773, 0.8743, 0.6947], ["O", 0.4012, 0.783, 0.7929], ["O", 0.4748, 0.6493, 0.9135], ["O", 0.7036, 0.2032, 0.7931], ["O", 0.6687, 0.8291, 0.6437], ["Hf", 0.3387, 0.9881, 0.9317], ["Mg", 0.9896, 0.3395, 0.937], ["Hf", 0.2355, 0.8365, 0.7298], ["O", 0.1671, 0.3355, 0.9585], ["O", 0.9876, 0.3144, 0.8326], ["O", 0.9344, 0.4681, 0.7514], ["Hf", 0.0343, 0.9415, 0.7869]]}, "definitions": "The barrier for holes is the channel's valence edge less the insulator's, and that for electrons is the insulator's conduction edge less the channel's. By our own rule, the glass's valence edge passes over one filled level for every 20 anions, which in oxides usually puts it 0.2 to 0.7 eV under the highest, and with nitrogen can put it further. Its conduction edge passes over up to as many empty levels that are spread over fewer than ten atoms.", "run_times": ["r²SCAN and HSE06 on the channel's crystal (4 atoms): 11 s on 16 vCPUs (Intel Xeon).", "melt, quench and vibrations of the glass with PET-MAD, 6 runs (112 atoms): 1,973 to 2,738 s each on 4 vCPUs (AMD EPYC).", "r²SCAN relaxation of the glass in the DFT code, 6 runs (112 atoms): 167 to 360 s each on 16 vCPUs (AMD EPYC, Intel Xeon).", "levels of the glass in the DFT code, once with HSE06 and twice with dielectric-dependent PBE0, 6 runs (112 atoms): 385 to 897 s each on 16 vCPUs (AMD EPYC, Intel Xeon).", "melt and quench of the insulator on the channel with PET-MAD, 10 runs (293 atoms): 694 to 1,931 s each on 16 vCPUs (AMD EPYC, Intel Xeon).", "r²SCAN relaxation of the stack in the DFT code, 10 runs (383 atoms): 465 to 1,426 s each on 16 vCPUs (Intel Xeon)."]}